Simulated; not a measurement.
{"kind": "the pinning of a ferroelectric domain wall by a point defect", "material": "AlN", "phase": "wurtzite (P6₃mc), whose non-polar parent has flat hexagonal layers. That phase is assumed, and needn't be the stable one, nor switch in practice", "condition": "on its own relaxed lattice", "wall": "180° wall on (21-30), an IDB* with a kink every 2½ cells, whose step moves those kinks", "defect": "Si in place of Al, with a charge of +1", "site": "at (0.333, 0.667, 0) of the non-polar parent's cell", "method": "Plane-wave PAW DFT at 0 K, with no applied field and no zero-point energy, in our DFT code, whose builds are named with the runs below. The main method is r²SCAN+rVV10, on whose forces the structures were relaxed. The periodic cell has 216 sites and two walls, and is 27 Å long. Its vectors are held at the clean cell's, midway through a step. The defect repeats every 8.2 Å along the wall, one to 82 Å², and every energy is for that area. A uniform background balances its charge, with no correction. Its images make a charged sheet, whose field can attract a wall that is more polarisable than a domain. One wall was put at 8 places, 1.0 Å apart. At each, the defect began on its own site, wherever the switching had carried that, and its diffusion wasn't searched. Deep in a domain the defect lies 8.5 Å or more from either wall. Each time DFT relaxed it, the learned potential PET-MAD then relaxed 11 shaken copies, and DFT tried the lowest other forms that it found, and those from the wall's other places, if any. A wall's stated distance leaves out any slide or lean of under a fifth of a step. At its lowest place, the host's moves and any empty site count from a clean cell whose wall lies only about there, which can shift them by 0.1 Å or more. A climbing elastic band joins each place to the next. It began on the clean wall's path, and on another too where PET-MAD found a lower one from other orders of the moving rows. The values in r²SCAN, PBEsol, LDA and HSE06 are single points on the main method's structures, stretched to each one's own lattice, which tend to agree better than separate relaxations would. Our DFT code's energies are on a shifted 2×2×1 k-mesh, at a cutoff of 540 eV (510 in HSE06). Its search for lower electronic states was on for each of those points, which were closed shells, without spin.", "numerical_checks": "For 55 cases in AlN, GaN and ZnO, a cell of 1.5 or 2 times the area, with longer columns, changed 54 bindings by 0.012 eV on average (7% of their mean size, and 0.15 eV at most, though some under 0.04 eV rose by half or more), and one by 0.22 eV, or 46% (GaN's N vacancy with a charge of +3, which took another form in the wider cell). But the barrier through the defect, less the clean wall's, fell in 46 of the 47 that have one, on average by about 100% of its mean size, and in nine enough to change its sign. For three defects in PbTiO₃, at 2.25 times the area, those two changes were 27% and 87%. For six at HfO₂'s Pbca wall, at twice the area, they were 7% and 104%, and for a charged vacancy the second changed sign. At another of HfO₂'s (010) walls three bindings fell by 8 to 38%, most for a charged vacancy that had held the wall partway through a step. So barriers, and such bindings, hold only for the cell that is named. Other walls of fluorites, and the niobates, hadn't been compared so. In 16 cases VASP's bindings on the same structures differed by 4% on average. Three times as many shaken copies changed none of 15 defects in AlN, HfO₂ and PbTiO₃ by over 1 meV, but shakes can miss a lower form altogether. Only fluorites can have had such starts, and the method says if they did. ", "series": ["The 180° wall on (21-30), an IDB* with a kink every 2½ cells, whose step moves those kinks, in AlN, on its own relaxed lattice, with a defect at (0.333, 0.667, 0) of the non-polar parent's cell, in a supercell of 216 sites, changing the defect", "The 180° wall on (21-30), an IDB* with a kink every 2½ cells, whose step moves those kinks, in AlN, with Si in place of Al, with a charge of +1, at (0.333, 0.667, 0) of the non-polar parent's cell, changing the biaxial strain", "The 180° wall on (21-30), an IDB* with a kink every 2½ cells, whose step moves those kinks, in AlN, with Si in place of Al, with a charge of +1, at (0.333, 0.667, 0) of the non-polar parent's cell, changing the cell's width"], "lab_check": "No measured barrier or binding energy was found, nor any directly measured wall energy, so those are unchecked. The main method met five of six marks on walls' structure and gap, which were set beforehand. At GaN's (10-10) wall one domain's Ga layers lie 7.5 pm along c from the other's N layers, against a measured 8 ± 1 (7% less), and the wall expands by 4.7 pm, against 0 ± 4, which is the miss (1.7% of the planes' spacing; Labat et al., doi:10.1021/acsnano.5b03857). That plane is lower than (11-20), as is seen. The gap there is unchanged within 0.4%, where luminescence suggests a fall of 0.55% (arXiv:1607.04036). That met its mark only barely, so small changes of a gap shouldn't be trusted. In GaN with 31% Sc, the steps between facing columns are 2% larger for the metals, and 15% smaller for N, than those imaged in a film that its authors modelled at that share (arXiv:2312.08645).", "frame": "The wall lies in the xy plane, with the domain A above it and B below, and a step moves it upwards, so that B grows. From the non-polar parent, A's cations are shifted against its anions towards +x, and B's towards −x, and at a 90° wall both towards +z as well. A row is a line of atoms along x.", "meanings": "The binding energy is how far the lowest of the wall's places lies below the defect deep in the domain that it prefers. It's about zero or negative for a defect that repels the wall. The highest climb is the largest rise from any place to a later one as the wall passes, where steps beyond those calculated are taken to have the clean barrier.", "binding_energy_eV": {"r²SCAN+rVV10": 0.094, "r²SCAN": 0.093, "PBEsol": 0.091, "LDA": 0.092, "HSE06": 0.095}, "energy_deep_in_B_less_that_deep_in_A_eV": {"r²SCAN+rVV10": 0.0, "r²SCAN": 0.0, "PBEsol": 0.0, "LDA": 0.0, "HSE06": 0.0}, "clean_wall's_barrier_eV": {"r²SCAN+rVV10": 1.025, "r²SCAN": 1.027, "PBEsol": 0.94, "LDA": 0.976, "HSE06": 1.011}, "barrier_of_the_step_through_the_defect_upwards_and_downwards_eV": {"r²SCAN+rVV10": [1.608, 1.608], "r²SCAN": [1.615, 1.615], "PBEsol": [1.479, 1.479], "LDA": [1.52, 1.521], "HSE06": [1.616, 1.616]}, "highest_climb_to_pass_the_defect_upwards_and_downwards_eV": {"r²SCAN+rVV10": [1.608, 1.67], "r²SCAN": [1.615, 1.673], "PBEsol": [1.479, 1.544], "LDA": [1.526, 1.59], "HSE06": [1.616, 1.677]}, "agreement": "The methods agree on the sign of the defect's binding energy to the wall, and span 4% of the largest value. The methods agree on the sign of the barrier of the step through the defect, as the mean of its two directions, less the clean wall's, and span 11% of the largest value. The methods agree on the sign of the highest climb to pass the defect, in the harder direction, less the clean wall's barrier, and span 9% of the largest value.", "as_the_wall_passes": {"states": ["defect deep in A", "wall 3.4 Å below the defect", "top of band 1", "wall 2.4 Å below the defect", "top of band 2", "wall 1.4 Å below the defect", "top of band 3", "wall 0.3 Å below the defect", "top of band 4", "wall 0.7 Å above the defect", "top of band 5", "wall 1.7 Å above the defect", "top of band 6", "wall 2.7 Å above the defect", "top of band 7", "wall 3.7 Å above the defect", "defect deep in B"], "energies_eV": {"r²SCAN+rVV10": [0.0, 0.028, 1.025, -0.026, 0.964, 0.026, 1.028, -0.032, 1.576, -0.032, 0.906, -0.094, 0.94, -0.047, 1.0, 0.01, 0.0], "r²SCAN": [0.0, 0.028, 1.028, -0.025, 0.967, 0.023, 1.027, -0.035, 1.58, -0.035, 0.909, -0.093, 0.944, -0.046, 1.003, 0.01, 0.0], "PBEsol": [0.0, 0.024, 0.938, -0.027, 0.88, 0.028, 0.946, -0.026, 1.452, -0.027, 0.824, -0.091, 0.857, -0.045, 0.915, 0.008, 0.0], "LDA": [0.0, 0.025, 0.973, -0.027, 0.914, 0.034, 0.987, -0.022, 1.498, -0.023, 0.859, -0.092, 0.893, -0.046, 0.951, 0.009, 0.0], "HSE06": [0.0, 0.027, 1.012, -0.026, 0.952, 0.025, 1.014, -0.034, 1.582, -0.034, 0.892, -0.095, 0.927, -0.047, 0.987, 0.009, 0.0]}}, "in_r²SCAN+rVV10": {"clean_wall_energy_mJ_per_m2": 292, "single_domain": {"lattice_Å": {"a": 3.104, "c": 4.973}, "change_of_polarisation_as_the_wall_passes_by_Berry_phases_µC_per_cm2": 269.7}, "deep_in_A": {"Si in place of Al": {"distances_to_the_nearest_counter_ions_Å": [1.77, 1.77, 1.78, 1.78, 3.1], "Bader_charge": 3.15}, "furthest_move_of_a_host_atom": "N, by 0.12 Å"}, "deep_in_B": {"Si in place of Al": {"distances_to_the_nearest_counter_ions_Å": [1.77, 1.77, 1.78, 1.78, 3.1], "Bader_charge": 3.15}, "furthest_move_of_a_host_atom": "N, by 0.12 Å"}, "at_the_lowest_of_the_wall's_places": {"Si in place of Al": {"distances_to_the_nearest_counter_ions_Å": [1.76, 1.76, 1.77, 1.78, 3.11], "Bader_charge": 3.16}, "furthest_move_of_a_host_atom": "N, by 0.12 Å"}}, "from_the_last_filled_level_to_the_first_empty_one_on_the_k-mesh_deep_in_A_deep_in_B_and_at_the_lowest_place_eV": {"about": "The charged sheet bends the bands across this cell, which can narrow these by 1 eV or more, and in a squat cell its images can widen them. So they're neither the crystal's gap nor a lone defect's level.", "r²SCAN+rVV10": [5.23, 5.22, 5.11], "HSE06": [5.99, 5.98, 5.87], "with_the_walls_and_no_defect": {"r²SCAN+rVV10": 5.59, "HSE06": 6.35}}, "structure_in_r²SCAN+rVV10": {"about": "The atoms within 3.9 Å of the defect at the lowest of the wall's places, in Å from it.", "atoms": ["Si 0.000 0.000 0.000", "N 0.563 1.641 0.290", "N 0.566 -1.106 1.247", "N -1.774 -0.002 -0.003", "N 0.568 -0.562 -1.589", "Al -2.452 1.759 0.305", "Al -2.454 -1.196 1.339", "Al -2.470 -0.600 -1.719", "Al 0.018 -2.910 0.974", "Al 2.532 1.732 0.300", "Al 2.528 -1.178 1.319", "Al 2.513 -0.591 -1.689", "Al 0.005 2.917 -1.033", "Al 0.005 0.599 -3.051", "N 3.110 -0.005 -0.005", "Al 0.005 -2.369 -2.025", "Al 0.686 2.349 2.095", "Al 0.681 -0.560 3.113", "N -1.884 -2.915 0.983", "N 0.102 1.178 3.411", "N -1.883 0.585 -3.041", "N -1.876 2.931 -1.021", "N -1.882 -2.353 -2.028", "N 0.605 2.344 -2.708", "N 0.610 -3.548 -0.675"]}, "run_times": ["r²SCAN+rVV10 relaxation of the unit cell in our DFT code, with starts or steps proposed by the learned potential PET-MAD, and its Berry phases (4 atoms): 26 s on 8 vCPUs (AMD EPYC).", "r²SCAN+rVV10 relaxations and elastic bands of a clean wall in our DFT code, with starts or steps proposed by the learned potential PET-MAD (108 atoms): 710 s on 8 vCPUs (AMD EPYC).", "r²SCAN+rVV10 single points in our DFT code, with a search for lower electronic states, 3 runs (108 to 216 atoms): 142 to 841 s each on 8 vCPUs (AMD EPYC).", "r²SCAN+rVV10 relaxations and elastic bands of the clean wall in the defect's cell, in our DFT code, with starts or steps proposed by the learned potential PET-MAD (216 atoms): 2,170 s on 16 vCPUs (AMD EPYC).", "r²SCAN+rVV10 relaxations of the defect with the wall at one place, in our DFT code, with starts or steps proposed by the learned potential PET-MAD, 10 runs (216 atoms): 121 to 178 s each on 8 vCPUs (AMD EPYC).", "r²SCAN+rVV10 relaxations in our DFT code, where the defect's forms at the wall's places differed, from each other's: 7 s on 8 vCPUs (AMD EPYC).", "r²SCAN+rVV10 elastic bands of one step of the wall, in our DFT code, with starts or steps proposed by the learned potential PET-MAD, 7 runs (216 atoms): 644 to 1,381 s each on 8 vCPUs (AMD EPYC).", "r²SCAN relaxation of the unit cell in our DFT code, with starts or steps proposed by the learned potential PET-MAD, and its Berry phases (4 atoms): 22 s on 8 vCPUs (AMD EPYC).", "r²SCAN single points in our DFT code, with a search for lower electronic states, 2 runs (216 atoms): 356 to 634 s each on 8 vCPUs (AMD EPYC).", "PBEsol relaxation of the unit cell in our DFT code, with starts or steps proposed by the learned potential PET-MAD, and its Berry phases (4 atoms): 20 s on 8 vCPUs (AMD EPYC).", "PBEsol single points in our DFT code, with a search for lower electronic states, 2 runs (216 atoms): 223 to 399 s each on 8 vCPUs (AMD EPYC).", "LDA relaxation of the unit cell in our DFT code, with starts or steps proposed by the learned potential PET-MAD, and its Berry phases (4 atoms): 17 s on 8 vCPUs (AMD EPYC).", "LDA single points in our DFT code, with a search for lower electronic states, 2 runs (216 atoms): 212 to 448 s each on 8 vCPUs (AMD EPYC).", "HSE06 relaxation of the unit cell in our DFT code, with starts or steps proposed by the learned potential PET-MAD (4 atoms): 19 s on 8 vCPUs (AMD EPYC).", "HSE06 single points in our DFT code, with a search for lower electronic states, 2 runs (216 atoms): 95 to 176 s each on one H200."]}